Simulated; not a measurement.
{"subject": "Segregation of Ta in place of Si to the (011) twin boundary of TiSi2 (C54)", "series": ["Guests in place of Si at the (011) twin boundary of TiSi2 (C54), in which the guest changes", "Ta in place of Si at the grain boundaries of TiSi2 (C54), in which the boundary changes"], "method": "Plane-wave PAW r²SCAN, at a cutoff of 360 eV, with no spin–orbit coupling, zero-point energy or entropy. The periodic cell has 192 sites and one guest for every 1.13 nm² of the boundary, 11.2 Å from its images. Its size is fixed, and its second boundary, whose atoms are held, is 12.0 Å away. The learned potential PET-MAD proposed forms at the boundary from 24 starts. r²SCAN relaxed 2 of those forms, mostly the likeliest to be lowest. The perfect crystal, in a cell of 96 sites, was searched likewise. Throughout, the perfect crystal included, the guest replaces one Si atom. It may prefer another sort of site, which isn't compared here. A guest beside a vacancy wasn't tried, and a large one may lie lower there. Relaxations ran to 0.015 eV/Å, looser than the program's default, on 4 k-points with a Gaussian smearing of 0.25 eV. Each energy is a single point on 22 k-points, at a smearing of 0.15 eV, with a search for lower electronic states, extrapolated to no smearing. In those the program solves a few k-points and interpolates to the rest, which isn't its default, and the search's trials take a coarser mesh. The other cells' meshes are about as dense. The other methods are such single points on r²SCAN's lowest structures, scaled to their own volume of TiSi2: PBEsol (330 eV, lengths × 0.996) and RPBE (330 eV, lengths × 1.0114). Neighbours are an element's atoms up to 1.25 times as far as its nearest. A segregation energy is a form's energy less that of the guest's lowest form in the perfect crystal, so a negative one means that the boundary binds it. Whether the guest would dissolve or precipitate isn't tested.", "known_errors": "In our tests on 6 cases in conducting compounds, twice the area moved the lowest segregation energy by 0.03 eV on average (3% of the mean size, and at most 0.05 eV), and the change in the work of separation by 0.02 eV on average (2% of the mean size, and at most 0.03 eV). Harder searches on other potentials found a form over 0.05 eV lower, in the bulk or at the boundary, in 1 of 20 random cases, and on the faces in 1 of 20. The wider cells were of NiAl, RuAl and TiN, the searches were in those, ZrN and TaN, and neither had a silicide or an antisite.", "lab_check": "Too few measurements could be compared to pass or fail our segregation energies in conducting compounds. Against the only one, a loosely measured free energy in NiAl, r²SCAN bound the guest too strongly, by 438% of the measured size.", "clean_boundary": {"method": "r²SCAN", "crystal": "C54", "disorientation_deg": 88.03, "energy_J_m2": 0.273, "excess_volume_A": 0.12, "work_of_separation_J_m2": 3.71, "roomiest_hole_radius_A": 2.19, "roomiest_hole_radius_in_the_bulk_A": 1.74, "repeat_in_coincidence_cells": 1, "found_by": "A search of 1,394 trials on interatomic potentials, ranked by the learned PET-MAD, varied the grains' slide, the boundary's number of atoms and its repeat, at the crystal's composition. r²SCAN relaxed the lowest candidates, and this is the lowest of those that ended soundly, or the simplest that ties with it."}, "in_the_perfect_crystal": [{"form": "in place of Si", "r²SCAN": {"site_without_the_guest": {"neighbours": "5 Si at a mean 2.66 Å and 5 Ti at a mean 2.67 Å", "Voronoi_volume_A3": 13.9}, "guest_to_neighbours_A": {"Ti": [2.62, 2.62, 2.73, 2.84, 2.85], "Si": [2.64, 2.64, 2.71, 2.71, 2.78, 3.01, 3.02, 3.25, 3.25]}, "guest_Voronoi_volume_A3": 14.5, "largest_move_of_the_host_A": 0.12, "guest_Bader_charge_e": 0.4}}], "at_the_boundary": [{"form": "in place of Si, 1.1 Å from the plane", "such_places_per_nm2": 14.13, "r²SCAN": {"site_without_the_guest": {"neighbours": "4 Si at a mean 2.55 Å and 5 Ti at a mean 2.67 Å", "Voronoi_volume_A3": 14.1}, "guest_to_neighbours_A": {"Si": [2.49, 2.58, 2.61, 2.69, 2.84, 3.03], "Ti": [2.59, 2.65, 2.67, 2.89, 2.98]}, "guest_Voronoi_volume_A3": 14.7, "largest_move_of_the_host_A": 0.21, "guest_Bader_charge_e": 0.39, "segregation_energy_eV": -0.11}}, {"form": "in place of Si, 2.0 Å from the plane", "such_places_per_nm2": 14.13, "r²SCAN": {"site_without_the_guest": {"neighbours": "5 Si at a mean 2.63 Å and 5 Ti at a mean 2.69 Å", "Voronoi_volume_A3": 14.1}, "guest_to_neighbours_A": {"Si": [2.62, 2.62, 2.66, 2.71, 2.73, 3.06, 3.17, 3.18], "Ti": [2.66, 2.71, 2.77, 2.8, 2.83]}, "guest_Voronoi_volume_A3": 14.8, "largest_move_of_the_host_A": 0.14, "guest_Bader_charge_e": 0.35, "segregation_energy_eV": 0.05}}], "lowest_form": {"segregation_energy_eV": {"r²SCAN": -0.11, "PBEsol": -0.12, "RPBE": -0.13}, "agreement": "The methods agree on the sign. In r²SCAN, PBEsol and RPBE the boundary binds the guest. They span 0.02 eV, or 15% of the largest."}, "cohesion": {"method": "The cell is parted at the weakest cut that was found for the clean boundary (others may be as weak) by 13 Å of vacuum, with a dipole correction, and relaxed. The change in the work of separation is the guest's energy on the faces less that in its lowest form at the boundary (Rice and Wang's measure), so a positive one strengthens it and a negative one embrittles it. This is ideal brittle parting, with no plasticity, and it matters only as far as the guest gathers there. r²SCAN relaxed 3 of the potential's forms on the faces.", "lab_check": "Too few measurements could be compared to pass or fail our changes to cohesion in conducting compounds. r²SCAN had the right sign for 0 of 2 guests that mechanical tests find to strengthen NiAl's boundaries, or for 2 of 2 with the guest left where the cut finds it. No other compound was checked.", "doubts": ["Some of these results are doubtful; see the notes after them."], "with_the_guest_in_its_lowest_form_on_or_just_under_either_face": {"form": "in place of Si, 1.8 Å beneath the outermost plane of a face", "r²SCAN": {"site_without_the_guest": {"neighbours": "4 Si at a mean 2.62 Å and 5 Ti at a mean 2.68 Å", "Voronoi_volume_A3": 15.3}, "guest_off_that_site_A": 0.73, "guest_to_neighbours_A": {"Si": [2.55, 2.62, 2.73, 2.8, 2.87, 2.94], "Ti": [2.62, 2.75, 2.87, 2.98, 3.17]}, "guest_Voronoi_volume_A3": 17.0, "largest_move_of_the_host_A": 1.69, "guest_Bader_charge_e": 0.44, "change_in_work_function_eV": -0.09, "segregation_energy_eV": -0.77}, "at_this_coverage": {"r²SCAN": {"J_m2": -0.09, "percent_of_the_clean_work": -2.6}}}, "with_the_guest_left_where_that_cut_finds_it": "the same form", "notes_on_the_results": {"doubts": ["Relaxed again without the guest, the host of the lowest form on the faces ends in another form, 0.31 eV below the clean parted cell in r²SCAN. The guest's energies there count from that host. If it takes that form only once the guest has gone, they're too high by as much."]}}, "structure": {"about": "The lowest form at the boundary, relaxed in r²SCAN, in Å, from the guest outwards. The boundary is normal to z.", "cell": [[9.558, 5.923, 0.0], [-9.558, 5.923, 0.0], [0.0, 0.0, 23.911]], "atoms": "Ta 0.00 0.00 0.00; Si -0.08 0.12 2.49; Si 1.11 2.23 -0.68; Ti -1.36 1.29 -1.80; Si 2.34 -0.95 -0.65; Ti -0.09 -1.89 -1.86; Ti 1.10 -1.98 1.42; Si -2.47 -0.80 -0.71; Si 1.02 0.28 -2.63; Ti 2.32 1.09 1.34; Ti -2.43 1.05 1.35; Si -1.22 -2.77 0.19; Si -1.22 3.02 0.17; Si -1.29 -2.82 2.51; Ti 3.46 1.20 -1.69; Si 1.13 -3.84 -0.67; Si -1.34 -0.75 -3.77; Si 1.10 2.13 3.36; Si 2.32 -0.84 3.37; Si -1.30 3.09 2.49; Si -2.46 -0.83 3.35; Si -3.67 2.14 -0.68; Ti -3.69 -1.89 1.33; Si -0.09 2.27 -3.73; Ti 1.07 4.05 1.35; Si 2.31 -2.70 -2.67; Si -2.53 -2.68 -2.66; Ti -0.10 4.21 -1.72; Si 3.52 -2.89 0.20; Si -3.68 0.28 -2.68; Si 3.46 3.10 0.17; Si 4.70 0.14 0.19; Ti -1.29 1.21 4.38; Ti -0.06 -1.77 4.39; Si 2.26 3.24 -2.65; Si -4.84 0.15 0.18; Si -2.51 3.30 -2.68; Ti 1.09 -1.65 -4.64; Si 3.48 -0.74 -3.71; Ti -1.30 -4.70 -1.69; Si 3.50 -2.85 2.51; Si 1.11 -3.82 3.38; Ti 4.67 -1.74 -1.69; Si 3.48 3.09 2.49; Si -0.10 -3.74 -3.75; Ti 2.27 1.30 -4.63; Si 4.71 0.12 2.50; Si -3.67 2.12 3.34; Ti -4.86 -1.74 -1.69; Si 1.12 0.27 5.33; Ti -2.49 1.32 -4.67; Si -4.85 0.12 2.49; Si -0.10 0.39 -5.62; Ti 3.49 1.20 4.37; Si -0.09 -5.79 0.18; Ti -0.07 4.17 4.37; Ti -3.70 -1.67 -4.67; Si 5.87 2.13 -0.66; Ti 5.85 -1.90 1.34; Si -0.08 -5.79 2.49; Si -1.31 -2.58 -5.63; Si 4.67 2.22 -3.69; Si 2.31 -2.69 5.33; Ti -6.07 1.19 -1.71; Ti 1.10 4.28 -4.67; Si -2.48 -2.69 5.32; Si 5.88 0.28 -2.65; Si -3.66 0.27 5.32; Si -4.87 2.24 -3.70; Si -1.29 -0.74 6.36; Ti -1.29 -4.72 4.38; Si 2.29 3.23 5.32; Ti 4.71 -1.75 4.37; Si -1.30 3.36 -5.62; Si -2.48 3.24 5.32; Si -0.08 2.23 6.36; Ti -4.85 -1.76 4.36; Si 2.28 -0.63 -6.65; Si 5.88 2.13 3.33; Si 3.48 -2.57 -5.61; Si -2.50 -0.62 -6.66; Si 1.11 2.34 -6.65; Si -6.07 -0.74 -3.71; Si 7.09 -0.84 -0.66; Si 3.50 -0.74 6.37; Si 4.67 0.39 -5.61; Ti 7.13 1.09 1.32; Si -7.26 -0.82 -0.67; Si -0.08 -3.70 6.37; Si 3.47 3.34 -5.61; Ti -7.22 1.04 1.35; Si -4.87 0.39 -5.61; Ti -6.07 1.19 4.38; Ti 1.11 -1.66 7.32; Si 1.10 -3.59 -6.66; Ti 5.87 -1.64 -4.67; Ti -0.08 -1.56 -7.61; Ti 2.30 1.30 7.32; Ti -2.48 1.31 7.31; Ti -1.31 1.41 -7.61; Si 7.09 -0.83 3.32; Si -0.09 -5.55 -5.64; Si 5.90 0.28 5.32; Si -3.67 2.34 -6.66; Si -7.25 -0.84 3.35; Si 4.70 2.22 6.36; Si -0.08 0.38 8.27; Si -4.86 2.22 6.36; Ti -3.67 -1.66 7.32; Si -3.68 -3.59 -6.67; Ti 3.47 1.40 -7.61; Ti 1.11 4.26 7.32; Ti 7.06 1.31 -4.67; Si 1.09 0.48 -8.64; Ti -7.27 1.30 -4.67; Si -1.29 -2.58 8.27; Ti -0.08 4.36 -7.61; Si -6.06 -0.74 6.36; Si -8.44 0.29 -2.66; Ti -1.31 -4.52 -7.62; Si -1.29 3.35 8.27; Ti 4.69 -1.56 -7.60; Si 8.26 -0.71 -3.72; Ti -4.86 -1.56 -7.60; Si 2.30 -2.48 -8.64; Si -2.48 -2.48 -8.64; Si 3.49 -2.58 8.27; Si -3.69 0.48 -8.64; Si 4.70 0.38 8.27; Ti 5.89 -1.66 7.32; Si 3.49 3.35 8.27; Si -1.30 -0.48 -9.48; Si 2.30 3.44 -8.64; Si -4.86 0.38 8.27; Si 2.29 -0.63 9.31; Si -2.48 3.44 -8.64; Si -2.49 -0.63 9.31; Si 1.11 2.33 9.31; Si 7.06 -0.62 -6.66; Si -0.08 2.48 -9.48; Ti -6.08 1.41 -7.60; Si -7.27 -0.63 -6.66; Si -0.08 -5.54 8.27; Si -8.44 0.27 5.33; Si 1.11 -3.59 9.31; Si -0.08 -3.44 -9.48; Si 3.48 -0.48 -9.48; Ti 7.08 1.31 7.31; Si -3.67 2.33 9.31; Ti -0.08 -1.56 10.26; Ti -7.25 1.30 7.32; Ti -1.30 1.40 10.26; Si 5.87 0.48 -8.64; Si 8.27 -0.74 6.36; Si -3.67 -3.59 9.31; Ti 1.06 -1.42 -10.63; Si 4.70 2.48 -9.48; Ti 3.48 1.40 10.26; Si -4.86 2.48 -9.48; Ti 2.33 1.54 -10.63; Ti -2.44 1.54 -10.63; Ti -0.08 4.36 10.26; Si -6.08 -0.48 -9.48; Ti -1.30 -4.52 10.26; Si 1.09 0.48 11.29; Ti -3.72 -1.42 -10.63; Ti 4.70 -1.56 10.26; Ti -4.86 -1.56 10.26; Ti 1.06 4.50 -10.63; Si 7.07 -0.63 9.31; Ti 2.33 -4.38 -10.63; Ti -2.45 -4.38 -10.63; Si 2.30 -2.48 11.29; Si -2.48 -2.48 11.29; Si -7.26 -0.63 9.31; Si -1.30 -0.48 -11.78; Si -3.69 0.48 11.29; Ti -6.08 1.40 10.26; Si 2.30 3.44 11.29; Si -0.08 2.48 -11.78; Si -2.48 3.44 11.29; Si -8.46 0.48 -8.64; Ti 5.84 -1.42 -10.63; Si -0.08 -3.44 -11.78; Si 3.48 -0.48 -11.78; Si 8.26 -0.48 -9.48; Si 5.87 0.48 11.29; Si 4.70 2.48 -11.78; Si -4.86 2.48 -11.78; Si -6.08 -0.48 -11.78; Si -8.46 0.48 11.29; Si 8.26 -0.48 -11.78"}, "run_times": ["relaxations with the learned potential PET-MAD, which propose the guest's sites, 3 runs (96 to 192 atoms): 35 to 350 s each on 16 vCPUs (AMD EPYC, Intel Xeon).", "r²SCAN relaxation, 12 runs (96 to 192 atoms): 70 to 1,695 s each on 8 vCPUs (AMD EPYC, Intel Xeon).", "r²SCAN single point, with a search for lower electronic states, in the DFT code, 2 runs (96 atoms): 284 to 366 s each on 8 vCPUs (AMD EPYC).", "PBEsol stresses of the perfect crystal, for its lattice, in the DFT code (6 atoms): 76 s on 16 vCPUs (AMD EPYC).", "PBEsol single point, with a search for lower electronic states, in the DFT code, 2 runs (96 atoms): 199 to 220 s each on 8 vCPUs (AMD EPYC).", "RPBE stresses of the perfect crystal, for its lattice, in the DFT code (6 atoms): 59 s on 16 vCPUs (AMD EPYC).", "RPBE single point, with a search for lower electronic states, in the DFT code, 2 runs (96 atoms): 164 to 220 s each on 8 vCPUs (AMD EPYC, Intel Xeon).", "r²SCAN single point, with a search for lower electronic states, in the DFT code, 2 runs (192 atoms): 32 s each on one H100.", "r²SCAN single point, with a search for lower electronic states, in the DFT code, 4 runs (192 atoms): 30 to 78 s each on one H200.", "PBEsol single point, with a search for lower electronic states, in the DFT code, 4 runs (192 atoms): 20 to 26 s each on one H200.", "PBEsol single point, with a search for lower electronic states, in the DFT code (192 atoms): 21 s on one H100.", "RPBE single point, with a search for lower electronic states, in the DFT code, 5 runs (192 atoms): 18 to 28 s each on one H200."]}